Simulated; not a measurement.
{"formula": "MgSe", "space_group": "Pmmn", "property": "refractive index and optical absorption", "method": {"name": "r²SCAN+rVV10 by independent particles, moved to HSE06's gap, without excitons, local fields, phonons or spin–orbit coupling", "program": "dft", "known_error": "In our tests on 54 crystals with direct gaps over 1.2 eV, it missed the refractive index measured below the gap by 3% on average, while Abbe numbers were about a quarter too high, and absorption near the edge was often only half the measured."}, "notes": ["The onsets share the error of HSE06's gap. In our tests on 150 semiconductors to which it gave 1 to 4 eV, HSE06 missed the measured gap by 0.3 eV on average, and was up to about 1 eV too narrow in ionic ones.", "The remaining notes are on the crystal's structure and ground state.", "The gap in r²SCAN+rVV10 is typically 20 to 30% too narrow, by our tests."], "caution": "Some of these results are doubtful; see the notes after them.", "structure": {"origin_choice": 2, "cell": {"a": 4.213, "b": 13.023, "c": 6.063}, "sites": [["Mg", "2a", 0.25, 0.25, 0.0686], ["Mg", "4e", 0.25, 0.599, 0.4368], ["Se", "2b", 0.25, 0.75, 0.1693], ["Se", "4e", 0.25, 0.0923, 0.3188]], "relaxed_in": "r²SCAN+rVV10", "starting_structure": "a calculated one from the Alexandria database"}, "values": {"refractive_index_at_long_wavelengths": 2.04, "electronic_permittivity": 4.17, "refractive_index_at_589_nm": 2.12, "refractive_index_at_589_nm_by_polarisation": {"along a": 2.12, "along b": 2.15, "along c": 2.1}, "birefringence_at_long_wavelengths": 0.05, "birefringence_at_589_nm": 0.057, "abbe_number": 18, "onset_of_direct_absorption_at_1_per_μm_eV": 3.73, "onset_above_band_gap_eV": 0.11, "onset_of_direct_absorption_at_10_per_μm_eV": 4.67, "direct_absorption_at_589_nm_per_μm": 0, "efficiency_of_an_ideal_solar_cell_0.5_μm_thick_by_direct_absorption_percent": 0.6}, "measured": ["Measured on MgSe (rock-salt, Fm-3m): electronic permittivity 5.95.", "Measured on MgSe (phase not stated): refractive index 2.44 (at 589 nm).", "Measured on MgSe (phase not stated): refractive index 2.42 (at 589 nm).", "Measured on MgSe (rock salt, Fm-3m): refractive index 2.44 (at 589 nm).", "Measured on MgSe (halite type, Fm-3m): refractive index 2.48 (at 589 nm)."], "ground_state": {"method": "r²SCAN+rVV10", "program": "dft", "energy_above_hull_meV_per_atom": 100, "magnetic_order": "none"}, "notes_on_the_results": {"notes": ["Every transition is moved up by 0.38 eV, which makes the least direct gap 3.62 eV, as in HSE06. That is also its band gap.", "The transition across r²SCAN+rVV10's least direct gap, at Γ, is allowed: its Kane energy 2|p|²/m is 3.54 eV, as a mean over polarisations (11 along a, 0.00 along b and 0.00 along c).", "Some polarisation reaches 1 per μm at 3.63 eV, and at 3.88 eV all of them do, a spread of 0.25 eV. By axis, it is first reached at 3.63 eV along a, 3.88 eV along b and 3.78 eV along c.", "Up to 11 eV, the mean ε₂, smoothed by 0.1 eV, has peaks of 9.5 at 6.2 eV and 7.3 at 8.0 eV.", "Spin–orbit coupling, which is left out, narrows the band gap by 0.07 eV, and may move the onsets by as much.", "The remaining notes are on the crystal's structure and ground state.", "The crystal lies 100 meV per atom above another structure of this formula, a measured one (COD 9008673) in space group Fm-3m."]}, "run_times": {"this_property": ["HSE06 single point with band energies (12 atoms, 18 k-points, bands at 6 k-points): 13 s on 16 vCPUs (AMD EPYC).", "r²SCAN+rVV10 single point with independent-particle optics (12 atoms, 60 k-points, 30-point k-mesh for the optics, 138 bands, k·p interpolation between the k-points): 88 s on 4 vCPUs (AMD EPYC).", "r²SCAN+rVV10 single point with independent-particle optics (12 atoms, 60 k-points, 1 k-point for the optics, 26 empty bands): 30 s on 4 vCPUs (AMD EPYC).", "Together these used 11 vCPU-minutes."]}}